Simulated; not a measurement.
{"material": "amorphous As₄₅S₅₅", "family": "infrared chalcogenide glasses", "design": {"base": "As", "second": "S", "second_percent": 55, "third": null, "third_percent": 0, "fourth": null, "fourth_percent": 0}, "nominal_atomic_percent": {"As": 45.0, "S": 55.0}, "method": "One cell of this glass, which learned potentials quenched from the melt and DFT then relaxed. One cell's values scatter about the glass's. The melts were cooled under a load, which was chosen to bring six trial glasses near their measured densities. So fast a quench leaves more disorder than a real glass has, and the composition may really crystallise or unmix. VASP then calculated the cells in r²SCAN+rVV10 at one k-point, without spin. A cell counts as relaxed if no force is over 0.15 eV/Å. A learned potential proposes how the ions follow a strain or a field, and directions in which it slides are pinned. That can leave one cell's modulus a fifth too high. The moduli are Voigt's averages, an upper bound. Neighbours are counted within 0.4 Å of the sum of their covalent radii but not across four-membered rings, and their means are over the atoms. The mean bond length averages each kind of bond's median. The formation energy is from the elements' crystals and molecules, whose runs had their own cutoff and k-meshes, with no correction. The electrons' responses are plain r²SCAN's. The spectrum is of independent electrons on a finer mesh, with the empty bands raised by HSE06's shift. Tauc's line is fitted where α is 100,000 to 400,000 per cm. The index is at 1550 nm, from that spectrum alone. The index leaves out the defects' absorption, below the Tauc gap or under 0.25 eV in r²SCAN. A nearly gapless cell's index can be a fifth from the others'.", "check_against_measurements": {"summary": "Against measurements on chalcogenide films and glasses, this method's mean error, and its root-mean-square error in a change, were: density 3% low and 4% (32 cases, and 1 with no value); Young's modulus 14% low and 20% (32 cases); index 7% high and 11% (18 cases); dielectric constant κ 4% high and 24% (8 cases, and 2 with no value); Tauc gap 22% low and 29% (27 cases). Over amorphous materials of all sorts, they were 1% high and 2% for 50 bond lengths, and 1% high and 13% for 53 coordination numbers. Between like materials the Tauc gap did no better than predicting no change. There were too few cases to judge dielectric constant κ. No formation energy or thermal conductivity was compared.", "properties": {"density": {"bar": "met", "least_change_taken_as_resolved": "10%"}, "Young's modulus": {"bar": "missed, with an error in a change of 20%, against a bar of 13% and 44% for predicting no change", "least_change_taken_as_resolved": "22%"}, "refractive index": {"bar": "missed, with an error in a change of 11%, against a bar of 3.5% and 22% for predicting no change", "least_change_taken_as_resolved": "13%"}, "mean bond length": {"bar": "missed, with an error in a change of 2.7% among films, against a bar of 2% and 22% for predicting no change", "least_change_taken_as_resolved": "4%"}, "mean coordination number": {"bar": "missed, with an error in a change of 13% (15% among films), against a bar of 10% and 69% for predicting no change", "least_change_taken_as_resolved": "17%"}}, "failed": {"Tauc gap, between like materials": "an error in a change of 29%, against a bar of 9% and 24% for predicting no change"}}, "atoms_in_the_cell": {"As": 44, "S": 54}, "density_g_per_cm3": 3.281, "youngs_modulus_gpa": 15.379, "mean_coordination": 2.449, "mean_bond_length_angstrom": 2.302, "formation_energy_ev_per_atom": -0.05, "static_dielectric_constant": 10.312, "refractive_index": 2.595, "tauc_gap_ev": 1.779, "bulk_modulus_gpa": 13.021, "shear_modulus_gpa": 5.901, "electronic_dielectric_constant": 6.53, "hse06_gap_between_levels_at_gamma_ev": 2.055, "failures": [], "structure_from_the_learned_potential": {"cubic_cell_side_angstrom": 13.719, "positions_angstrom": {"As": [[6.583, 3.24, 2.242], [11.366, 5.902, 13.296], [1.183, 3.182, 8.06], [7.294, 5.832, 6.577], [12.573, 11.735, 0.649], [3.177, 11.71, 0.555], [0.18, 5.354, 2.581], [0.359, 12.069, 4.703], [0.488, 8.121, 5.199], [5.134, 2.996, 5.618], [13.076, 8.53, 2.996], [2.836, 5.992, 10.75], [7.702, 12.559, 10.88], [10.236, 3.675, 0.12], [8.944, 7.565, 11.297], [6.75, 1.047, 13.21], [6.304, 7.373, 9.185], [13.659, 1.695, 9.655], [11.328, 13.502, 3.664], [11.082, 2.052, 7.866], [7.986, 11.799, 2.457], [12.941, 2.286, 0.946], [7.083, 6.607, 2.781], [13.527, 4.663, 11.055], [2.35, 1.227, 1.744], [12.806, 11.105, 10.817], [2.625, 2.789, 12.476], [3.66, 9.3, 10.059], [1.085, 7.457, 1.584], [3.484, 1.488, 10.478], [2.691, 1.045, 5.067], [9.977, 4.145, 5.484], [4.003, 5.902, 2.112], [12.416, 9.006, 12.074], [5.128, 11.309, 6.872], [7.648, 9.745, 4.728], [7.705, 2.188, 7.228], [8.675, 10.91, 12.582], [2.409, 11.06, 11.31], [8.881, 4.301, 7.733], [2.21, 9.995, 7.081], [8.471, 10.649, 8.148], [8.361, 2.53, 10.764], [11.989, 6.567, 6.949]], "S": [[3.877, 7.758, 11.704], [0.276, 5.069, 8.872], [12.7, 0.469, 7.949], [8.062, 7.637, 7.707], [4.052, 2.048, 0.388], [1.167, 10.673, 3.263], [13.515, 0.339, 3.537], [11.71, 2.308, 12.766], [0.304, 4.266, 0.568], [4.53, 0.937, 6.402], [9.534, 0.96, 6.637], [8.421, 11.508, 6.046], [9.274, 12.494, 9.283], [11.817, 11.574, 4.727], [12.113, 12.626, 12.29], [2.993, 7.818, 2.756], [0.064, 5.942, 5.694], [3.228, 11.879, 7.996], [8.306, 4.713, 2.559], [7.066, 11.514, 0.389], [4.234, 9.243, 6.387], [1.764, 8.721, 8.935], [3.113, 3.221, 4.536], [11.984, 3.34, 6.206], [7.326, 6.052, 10.748], [10.27, 6.392, 5.423], [3.8, 4.71, 12.368], [4.245, 12.001, 12.249], [8.831, 0.526, 12.054], [1.615, 13.362, 0.351], [10.991, 9.756, 10.468], [3.593, 0.039, 3.195], [5.308, 5.809, 4.007], [11.546, 9.714, 0.303], [10.8, 12.884, 1.484], [3.244, 3.177, 9.005], [1.855, 10.133, 13.315], [7.843, 1.514, 1.401], [7.41, 9.186, 11.786], [6.773, 3.121, 12.246], [1.603, 0.286, 10.114], [9.109, 9.884, 2.993], [11.168, 3.075, 2.124], [11.374, 5.373, 11.018], [11.953, 6.458, 2.545], [5.803, 6.642, 0.914], [6.939, 1.645, 9.284], [6.568, 2.036, 4.135], [6.133, 10.95, 3.545], [0.863, 6.543, 11.746], [6.291, 10.851, 8.785], [12.462, 8.764, 6.53], [5.475, 5.66, 7.927], [9.287, 6.862, 13.416]]}}, "structure_relaxed_by_dft": {"cubic_cell_side_angstrom": 13.652, "positions_angstrom": {"As": [[6.511, 3.217, 1.985], [11.347, 6.026, 13.489], [0.969, 2.661, 7.902], [7.304, 5.558, 6.501], [12.364, 11.911, 0.314], [3.911, 12.347, 0.501], [13.203, 5.597, 2.781], [0.107, 12.162, 4.611], [0.901, 8.704, 5.618], [5.122, 3.025, 5.333], [13.189, 8.977, 3.499], [2.683, 5.922, 10.637], [7.559, 12.241, 10.515], [10.394, 3.695, 13.39], [8.807, 7.374, 11.302], [6.667, 0.912, 13.057], [6.076, 6.905, 9.127], [13.345, 1.278, 9.528], [11.083, 13.611, 3.46], [11.082, 1.86, 7.351], [7.996, 11.687, 2.377], [12.93, 2.473, 1.164], [6.975, 6.533, 2.742], [13.11, 4.283, 10.555], [2.236, 1.256, 1.867], [12.851, 10.993, 10.694], [2.432, 2.686, 12.538], [3.855, 9.251, 10.358], [0.789, 7.59, 1.892], [3.27, 1.466, 10.452], [2.533, 1.196, 5.279], [10.241, 4.453, 5.403], [3.851, 5.818, 2.127], [12.923, 9.036, 12.26], [5.554, 11.55, 7.341], [7.746, 9.482, 4.533], [7.754, 2.235, 6.964], [8.495, 10.666, 12.335], [2.71, 10.918, 11.783], [9.098, 4.239, 7.671], [2.448, 10.628, 7.475], [8.892, 10.393, 7.988], [8.161, 2.407, 10.567], [12.521, 7.025, 7.421]], "S": [[3.269, 7.724, 11.923], [13.142, 4.331, 8.227], [12.557, 0.138, 7.633], [7.653, 7.514, 7.59], [3.944, 2.096, 0.499], [0.724, 10.802, 2.893], [13.324, 0.362, 3.339], [12.087, 2.314, 12.746], [0.248, 4.57, 0.89], [4.464, 1.125, 6.462], [9.36, 0.777, 6.369], [8.342, 11.255, 5.958], [9.402, 12.277, 9.178], [11.532, 11.761, 4.741], [11.613, 12.466, 11.871], [2.745, 7.581, 3.042], [0.774, 6.544, 6.296], [3.825, 12.082, 8.704], [8.19, 4.617, 2.542], [7.103, 11.575, 0.246], [4.331, 9.871, 6.412], [1.971, 9.08, 9.06], [2.964, 3.283, 4.515], [11.924, 2.919, 5.509], [7.265, 5.777, 10.713], [11.0, 6.573, 5.69], [3.501, 4.681, 12.376], [4.357, 12.498, 11.912], [8.626, 0.434, 11.843], [1.781, 13.225, 0.451], [11.516, 9.178, 10.488], [3.212, 13.609, 3.435], [5.201, 5.755, 3.984], [11.631, 9.77, 0.321], [10.564, 12.852, 1.339], [2.653, 3.32, 9.267], [3.282, 10.193, 0.214], [7.9, 1.605, 1.168], [7.172, 8.874, 11.908], [6.422, 2.902, 11.922], [1.445, 0.061, 10.216], [9.189, 9.805, 2.784], [10.94, 3.039, 1.993], [11.004, 4.852, 10.783], [11.244, 6.529, 2.092], [5.628, 6.657, 0.925], [6.888, 1.512, 8.926], [6.216, 1.828, 3.752], [6.186, 10.709, 3.471], [0.48, 6.259, 11.056], [6.761, 10.264, 8.905], [12.749, 9.264, 6.896], [5.543, 5.08, 7.846], [9.151, 6.746, 13.431]]}}, "run_times": ["melt and quench on a learned NEP in LAMMPS, and an anneal on PET-MAD-S 1.6, 6 runs (98 to 102 atoms): 1,217 to 1,537 s each on 4 vCPUs (AMD EPYC).", "r²SCAN+rVV10 relaxation in VASP, 6 runs (98 to 102 atoms): 311 to 1,939 s each on 16 vCPUs (AMD EPYC, Intel Xeon).", "r²SCAN response to a field in VASP, 4 runs (98 to 102 atoms): 1,039 to 4,708 s each on 16 vCPUs (AMD EPYC, Intel Xeon).", "r²SCAN+rVV10 force constants in VASP, 4 runs (98 to 102 atoms): 478 to 748 s each on 16 vCPUs (AMD EPYC, Intel Xeon).", "r²SCAN+rVV10 elastic constants in VASP, 5 runs (98 to 102 atoms): 613 to 1,278 s each on 16 vCPUs (Intel Xeon).", "HSE06 levels in VASP, 4 runs (98 to 102 atoms): 133 to 203 s each on 16 vCPUs (AMD EPYC, Intel Xeon).", "r²SCAN optical spectrum in VASP, 4 runs (98 to 102 atoms): 396 to 467 s each on 16 vCPUs (Intel Xeon).", "r²SCAN+rVV10 elastic constants in VASP, with no result: 1,058 s on 16 vCPUs (AMD EPYC)."]}